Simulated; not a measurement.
{"formula": "NiGeF6", "space_group": "R-3", "property": "relaxed structure and formation energy", "method": {"name": "r²SCAN+U (U = 2.4 eV on Ni)", "program": "dft", "known_error": "On oxides and halides with a U in our tests, it missed measured formation enthalpies by 0.03 eV per atom and volumes by 1% on average. Its competing phases and elements may have used any of our builds. Put on one zero, their energies agreed within 0.13 meV per atom in nine of ten, but about one magnetic run in fifty ended in another state."}, "notes": ["A learned potential took the relaxation's first steps, and DFT finished it. No distortion of lower symmetry was looked for, except any that an order of spins or orbitals brings, so the crystal may be unstable against one.", "The hull is built from a list of measured and predicted phases of these elements, in the same method. Most of those were relaxed by a learned potential and then loosely by DFT, which in a few left the potential's cell as it was.", "The energies of the metals with a U, and of O₂, F₂ and Cl₂, each have a shift that is fitted to measured formation enthalpies.", "In our tests on fluorides of Cr and Co, the method favoured the metal's higher valence by about 0.2 eV per metal atom, which bears on the energy above the hull.", "The formation energy is relative to Ni's fitted energy, diamond Ge and F₂'s fitted energy.", "Our list of phases has no other structure of this formula, so none was compared.", "Its gap is called direct or indirect in the zone of the magnetic cell, which is twice as large as the crystal's primitive cell and folds its bands.", "In our tests on five chlorides and bromides, the gap in r²SCAN with a U was up to 1.5 eV too narrow. We have tested no fluoride, whose gap may be several eV too narrow.", "r²SCAN+U can choose the wrong magnetic order, or give one to a crystal that really has none."], "values": {"formation_energy_eV_per_atom": -2.551, "energy_above_hull_meV_per_atom": 0, "band_gap_eV": 5.28, "gap_is_direct": false, "least_direct_gap_eV": 5.3, "density_g_per_cm3": 4.43, "volume_Å3_per_atom": 11.5, "magnetic_order": "antiferromagnetic", "kind_of_order_is_decided_in_this_method": true, "net_moment_μB_per_formula_unit": 0.0, "dimensions_of_bonding": 3, "is_polar": false, "nearest_neighbours_Å": {"Ge–F": 1.8, "Ni–F": 2.01}, "neighbours": {"Ni": "6 F at 2.01 Å [NiF₆ octahedron]", "Ge": "6 F at 1.80 Å [GeF₆ octahedron]", "F": "1 Ge at 1.80 Å and 1 Ni at 2.01 Å (Ge–F–Ni 141°)"}, "shortest_distances_of_other_pairs_Å": {"Ni–Ge": 3.59}, "lowest_mixture_of_other_formulas": [{"formula": "GeF4", "space_group": "Cmce", "share_of_atoms": 0.625, "formation_energy_eV_per_atom": -2.549, "structure_is_from": "our own calculations"}, {"formula": "NiF2", "space_group": "P4_2/mnm", "share_of_atoms": 0.375, "formation_energy_eV_per_atom": -2.309, "structure_is_from": "the Materials Project"}], "energy_above_that_mixture_meV_per_atom": -92}, "structure": {"cell": {"a": 4.914, "c": 13.203}, "sites": [["Ni", "3a", 0, 0, 0], ["Ge", "3b", 0, 0, 0.5], ["F", "18f", 0.0212, 0.382, 0.2454]], "relaxed_in": "r²SCAN+U (U = 2.4 eV on Ni)", "before_relaxation": {"source": "a calculated one, made by putting other elements into a structure from the Materials Project or the Crystallography Open Database and relaxing it with the learned potential PET-OMat", "space_group": "R-3", "cell": {"a": 5.005, "c": 13.43}, "sites": [["Ni", "3a", 0, 0, 0], ["Ge", "3b", 0, 0, 0.5], ["F", "18f", 0.0198, 0.3859, 0.2454]]}}, "notes_on_the_results": {"notes": ["Through its 6 F, Ni shares corners with 6 Ge. Through its 6 F, Ge shares corners with 6 Ni.", "The GeF₄ in the mixture lies 4 meV per atom below a measured form, which is in space group I-43m (COD 1530188).", "The relaxed crystal is itself among the listed phases, one built by analogy with a form of NiSnF₆.", "Occupations of the d shells' natural orbitals, out of 1 for each spin, with U = 2.4 eV on Ni: Ni, majority 1.00 × 3, 0.99 × 2 and minority 1.00 × 3, 0.09 × 2."]}, "run_times": {"relaxation_and_ground_state": ["r²SCAN+U single point, 7 runs: from 4 s (8 atoms, 100 k-points, spin-polarised, light settings) to 16 s (8 atoms, 8×8×8 k-mesh, spin-polarised) on 4 vCPUs (AMD EPYC), summing to 59 s.", "r²SCAN+U single point, 3 runs (16 atoms, spin-polarised): from 6 s (64 k-points, light settings) to 8 s (256 k-points) on 16 vCPUs (AMD EPYC), summing to 20 s.", "r²SCAN+U relaxation (8 atoms, 98 k-points, spin-polarised, 7 steps): 9 s on 4 vCPUs (AMD EPYC).", "r²SCAN+U single point with band energies, 3 runs (16 atoms, 256 k-points, spin-polarised): from 9 s (bands at 19 k-points) to 15 s (bands at 78 k-points) on 16 vCPUs (AMD EPYC), summing to 37 s.", "Together these used 20 vCPU-minutes."]}}